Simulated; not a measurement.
{"series": "Guests making the same hops into vacancies of amorphous Ta₄₀W₃₅Si₂₅, in which only the guest changes", "guest": "W", "host": "amorphous Ta₄₀W₃₅Si₂₅", "what": "One W atom on a site of Ta or W, hopping into a vacancy of that site's element beside it. A real glass needn't diffuse by vacancies, which can close up, above all when it's warm.", "method": "Plane-wave PAW DFT in our DFT code, in neutral cells at the host's own lattice, with a Gaussian smearing of 0.1 eV and no vibrational terms. r²SCAN relaxed the atoms to about 0.025 eV/Å, and ran climbing-image elastic bands to 0.06, at the one k-point (¼, ¼, ¼) and without the program's default test that a top has only one unstable direction. Its energies are single points with a search for lower electronic states, on a shifted 2×2×2 mesh, with a smooth cutoff centred on 510 eV, and are extrapolated to no smearing. PBEsol and RPBE have the same structures, scaled to the host's volume in that functional, with no relaxation or search of their own, so a very low barrier can come out negative. They start from r²SCAN's state, or for a foreign guest from V to Ni afresh, with a moment on it.", "search": "The learned potential PET-MAD-S 1.6 tried 24 random vacancies, each with up to three of its nearest like atoms. 22 stayed open at both ends of a hop with a barrier, and each took its easiest such hop. r²SCAN ran 12 of them for the host's own atom, and these are among those that it confirmed. So they aren't a fair sample of all its sites, and probably favour that atom over a guest. A guest starts from that atom's band. The potential also relaxed three bowed paths for it, and r²SCAN ran the lowest that went another way, if that was about as low. Other neighbours' hops, and the vacancy's way back round the guest, weren't tried.", "definitions": "The substitution energy is that of exchanging a host atom for the guest, with both elements as reservoirs. It and the binding count from any lower state to which the host relaxed once its atom was put back (host_settled_by_eV). A vacancy's formation energy is against its own element too. The binding is positive where the guest makes the vacancy cheaper to form. The barrier is the path's top over its start. The activation over the host's own atom is the guest's barrier, less that atom's on the same hop and less the binding. An element's reference is its crystal, relaxed in each functional: body-centred cubic W; body-centred cubic Ta. A rate is (kT/h) exp(−barrier/kT), with that prefactor assumed, for a guest that is already at the start. It ignores the hop back, and so is no rate of diffusion. Neighbours lie within 0.45 Å of the sum of the two covalent radii. Charges and volumes are Bader's, and are null where the program warned of unstable basins at or beside the guest, and for Be, whose charges proved erratic. Moments are Hirshfeld's, and in a host that is otherwise no magnet a small one on the cell alone may be an artefact. atoms_near lists those within 3.6 Å of the guest, by their x, y and z from it in Å. band is at the one k-point, and gives each image's distance of the guest from its start in Å, and its energy in eV. Of the other bands, an unfinished one was usually stopped as too high, so its top is no saddle, and one to no well ends under 0.05 eV below its top. band's_warnings are the program's own codes. estimated_change_at_a_relaxed_volume_eV comes from the pressures and the bulk modulus, and isn't included in any value.", "lab_check": "This sort of host hasn't been checked. In metallic glasses, changes between guests in the main method's mean activation over the host's own atom missed those in measured activation energies of diffusion by 105% of their size.", "known_errors": "Sites differ, and one guest's barriers in one host scatter by a median 60% of their mean. A missed path leaves a barrier too high. Twice as many bowed paths from another seed moved 48 barriers by a mean of 0.000 eV (0.0% of their mean size). Going from the one k-point to the mesh moved 1309 barriers of voids and vacancies by a mean of 0.05 eV (5% of their mean size), and a 3×3×3 mesh then moved 16 voids' barriers by a mean of 0.02 eV (1% of their mean size). VASP's r²SCAN, on the same structures, differed from 23 barriers by a mean of 0.005 eV (0.5% of their mean size). The test of a top's order left 13 voids' barriers unchanged, 12 of them in metallic glasses. Three more, in trial cells of nitrides, gave no comparison, as the repeat found a lower start. No larger cell was tried.", "the_host": {"cells": "3 periodic cells with no surface, chosen from four or five for a low energy and no strong Bragg peak, though so small a cell can be partly ordered or demixed. Learned potentials quenched them from the melt (NEP89, under 1 GPa, at about 4 and 60 K/ps). The learned PET-MAD-S 1.6 annealed each briefly and kept whichever of 570 or more local disturbances, swaps of unlike atoms among them, lowered it, and r²SCAN relaxed it to about zero stress. Such a glass can still settle further, and a deposited film can be more porous, less pure or crystalline.", "atoms_in_a_cell": {"Si": 25, "Ta": 40, "W": 35}, "in_r²SCAN_without_spin": {"density_g_cm3": 14.7, "one_cell's_rough_bulk_modulus_GPa": 240, "states_at_the_Fermi_level_per_eV_and_atom": 0.52, "mean_Bader_charges_e": {"Si": -0.92, "Ta": 0.78, "W": -0.23}}}, "over_the_hops": {"on_Ta_sites": {"substitution_energy_eV": {"count": 2, "mean": {"r²SCAN": 0.6, "PBEsol": 0.52, "RPBE": 0.52}, "r²SCAN's_range": [0.46, 0.73], "r²SCAN's_standard_error": 0.13, "methods'_agreement_beyond_0.05_eV": {"on_each_member's_sign": {"agree": 2, "disagree": 0}, "on_each_pair's_order": {"agree": 1, "disagree": 0}}}, "binding_to_the_vacancy_eV": {"count": 2, "mean": {"r²SCAN": -0.22, "PBEsol": -0.21, "RPBE": -0.21}, "r²SCAN's_range": [-0.26, -0.19], "r²SCAN's_standard_error": 0.03, "methods'_agreement_beyond_0.05_eV": {"on_each_member's_sign": {"agree": 2, "disagree": 0}, "on_each_pair's_order": {"agree": 0, "disagree": 0, "too_close_to_tell": 1}}}, "barrier_eV": {"count": 2, "mean": {"r²SCAN": 1.07, "PBEsol": 1.02, "RPBE": 0.96}, "r²SCAN's_range": [0.9, 1.23], "r²SCAN's_standard_error": 0.17, "methods'_agreement_beyond_0.05_eV": {"on_each_member's_sign": {"agree": 2, "disagree": 0}, "on_each_pair's_order": {"agree": 1, "disagree": 0}}}, "activation_over_the_host's_own_atom_eV": {"count": 2, "mean": {"r²SCAN": 0.35, "PBEsol": 0.36, "RPBE": 0.33}, "r²SCAN's_range": [0.08, 0.62], "r²SCAN's_standard_error": 0.27, "methods'_agreement_beyond_0.05_eV": {"on_each_member's_sign": {"agree": 2, "disagree": 0}, "on_each_pair's_order": {"agree": 1, "disagree": 0}}}}, "on_W_sites": {"barrier_eV": {"count": 2, "mean": {"r²SCAN": 1.55, "PBEsol": 1.49, "RPBE": 1.43}, "r²SCAN's_range": [0.33, 2.77], "r²SCAN's_standard_error": 1.22, "methods'_agreement_beyond_0.05_eV": {"on_each_member's_sign": {"agree": 2, "disagree": 0}, "on_each_pair's_order": {"agree": 1, "disagree": 0}}}}}, "hops": [{"hop": 1, "cell": 1, "between_sites_of": "Ta", "barrier_eV": {"r²SCAN": 0.9, "PBEsol": 0.8, "RPBE": 0.8}, "end_over_start_eV": {"r²SCAN": -0.67, "PBEsol": -0.65, "RPBE": -0.66}, "substitution_energy_eV": {"r²SCAN": 0.46, "PBEsol": 0.4, "RPBE": 0.39}, "binding_to_the_vacancy_eV": {"r²SCAN": -0.19, "PBEsol": -0.2, "RPBE": -0.18}, "activation_over_the_host's_own_atom_eV": {"r²SCAN": 0.62, "PBEsol": 0.59, "RPBE": 0.57}, "barrier_of_the_host's_own_atom_eV": {"r²SCAN": 0.47, "PBEsol": 0.41, "RPBE": 0.42}, "vacancy's_formation_energy_with_no_guest_eV": {"r²SCAN": 3.08, "PBEsol": 3.1, "RPBE": 2.87}, "log10_of_the_hop's_rate_per_s": {"100 °C": {"r²SCAN": 0.7, "PBEsol": 2.2, "RPBE": 2.0, "spread": 1.5}, "400 °C": {"r²SCAN": 6.4, "PBEsol": 7.2, "RPBE": 7.1, "spread": 0.8}}, "in_r²SCAN": {"with_no_vacancy": {"distance_from_the_site_Å": 0.1, "neighbours": {"Si": {"count": 3, "shortest_Å": 2.43, "mean_Å": 2.6}, "Ta": {"count": 6, "shortest_Å": 2.81, "mean_Å": 3.02}, "W": {"count": 4, "shortest_Å": 2.73, "mean_Å": 2.99}}, "charge_e": -0.12, "volume_Å³": 17.4, "moment_μB": 0.0}, "at_the_start": {"neighbours": {"Si": {"count": 4, "shortest_Å": 2.44, "mean_Å": 2.67}, "Ta": {"count": 5, "shortest_Å": 2.89, "mean_Å": 3.08}, "W": {"count": 4, "shortest_Å": 2.76, "mean_Å": 2.98}}, "charge_e": 0.05, "volume_Å³": 17.9, "moment_μB": 0.0, "atoms_near": "Si -1.94 0.63 1.34; Si 2.51 0.05 -0.73; W 1.57 2.27 -0.06; Si -1.14 0.17 -2.56; Si 0.24 -1.90 2.07; Ta 2.25 -0.13 1.81; Ta 1.59 -2.43 -0.18; W 1.07 1.21 -2.45; W -2.81 -0.22 -0.90; Ta -1.25 2.58 -0.93; Ta -1.87 -2.33 0.44; W -0.16 0.42 3.22; Ta -0.75 2.82 2.02"}, "at_the_top": {"neighbours": {"Si": {"count": 4, "shortest_Å": 2.6, "mean_Å": 2.8}, "Ta": {"count": 4, "shortest_Å": 2.76, "mean_Å": 3.18}, "W": {"count": 3, "shortest_Å": 2.67, "mean_Å": 3.01}}, "charge_e": 0.16, "volume_Å³": 19.8, "moment_μB": 0.0, "atoms_near": "Si -1.28 1.51 -1.68; W 1.18 2.02 -1.29; Si 2.53 0.73 0.49; Ta 1.72 -1.76 1.24; W -2.70 0.55 0.22; Si -0.26 -2.84 -0.12; Ta -1.73 -1.54 1.71; Si -1.47 1.28 2.34; Ta -1.06 3.28 0.30; Si 0.33 -1.08 3.40"}, "moving_most_across_the_top": "the guest", "at_the_end": {"neighbours": {"Si": {"count": 3, "shortest_Å": 2.62, "mean_Å": 2.78}, "Ta": {"count": 5, "shortest_Å": 3.05, "mean_Å": 3.21}, "W": {"count": 6, "shortest_Å": 2.77, "mean_Å": 3.06}}, "charge_e": 0.13, "volume_Å³": 18.9, "moment_μB": 0.0}, "jump_Å": 2.81, "neighbours_left_behind": 7, "other_atoms_that_moved_over_1_Å": [], "band": [[0.0, 0.0], [0.4, 0.25], [0.9, 0.57], [1.5, 0.85], [2.0, 0.41], [2.5, -0.37], [2.8, -0.63]], "moved_with_spin": false, "rise_in_the_cell's_pressure_from_start_to_top_GPa": -0.22, "estimated_change_at_a_relaxed_volume_eV": {"barrier": -0.01}}}, {"hop": 2, "cell": 1, "between_sites_of": "W", "barrier_eV": {"r²SCAN": 0.33, "PBEsol": 0.24, "RPBE": 0.26}, "end_over_start_eV": {"r²SCAN": -1.69, "PBEsol": -1.74, "RPBE": -1.6}, "vacancy's_formation_energy_with_no_guest_eV": {"r²SCAN": 2.27, "PBEsol": 2.39, "RPBE": 2.11}, "log10_of_the_hop's_rate_per_s": {"100 °C": {"r²SCAN": 8.4, "PBEsol": 9.6, "RPBE": 9.3, "spread": 1.2}, "400 °C": {"r²SCAN": 10.6, "PBEsol": 11.3, "RPBE": 11.2, "spread": 0.7}}, "in_r²SCAN": {"at_the_start": {"neighbours": {"Si": {"count": 3, "shortest_Å": 2.36, "mean_Å": 2.57}, "Ta": {"count": 6, "shortest_Å": 2.54, "mean_Å": 3.03}, "W": {"count": 4, "shortest_Å": 3.02, "mean_Å": 3.29}}, "charge_e": -0.31, "volume_Å³": 19.7, "moment_μB": 0.0, "atoms_near": "Si -0.70 0.39 -2.22; Ta 1.41 0.22 2.10; Si 1.50 2.12 -0.04; Si -2.37 1.35 0.27; Ta -1.78 -0.58 2.01; Ta -1.17 -2.55 -0.46; W -0.67 2.78 -0.97; W 0.41 -2.33 2.10; Ta -0.85 2.31 2.14; Ta 1.83 1.04 -2.51; W -3.30 -0.83 -0.34; Ta 0.60 -2.05 -2.75; W 3.50 0.42 0.38"}, "at_the_top": {"neighbours": {"Si": {"count": 2, "shortest_Å": 2.4, "mean_Å": 2.5}, "Ta": {"count": 6, "shortest_Å": 2.55, "mean_Å": 3.04}, "W": {"count": 4, "shortest_Å": 3.09, "mean_Å": 3.31}}, "charge_e": -0.31, "volume_Å³": 20.6, "moment_μB": 0.0, "atoms_near": "Si -1.28 0.72 -1.90; Ta 0.90 0.51 2.33; Si 0.96 2.40 0.19; Ta -1.68 -2.29 -0.26; Ta 1.29 1.44 -2.31; Ta 0.05 -1.71 -2.53; W -0.13 -2.02 2.34; Ta -2.23 -0.25 2.15; W 2.99 0.74 0.58; W -1.22 3.06 -0.70; Si -2.99 1.69 0.51"}, "moving_most_across_the_top": "the guest", "at_the_end": {"neighbours": {"Si": {"count": 1, "shortest_Å": 2.6, "mean_Å": 2.6}, "Ta": {"count": 7, "shortest_Å": 2.71, "mean_Å": 3.09}, "W": {"count": 4, "shortest_Å": 2.73, "mean_Å": 2.91}}, "charge_e": -0.3, "volume_Å³": 19.4, "moment_μB": 0.0}, "jump_Å": 2.58, "neighbours_left_behind": 7, "other_atoms_that_moved_over_1_Å": [], "band": [[0.0, 0.0], [0.3, 0.16], [0.7, 0.42], [1.1, -0.25], [1.4, -0.84], [1.6, -1.38], [1.7, -1.52], [2.0, -1.44], [2.5, -1.74], [2.6, -1.84]], "moved_with_spin": false, "rise_in_the_cell's_pressure_from_start_to_top_GPa": -0.3, "estimated_change_at_a_relaxed_volume_eV": {"barrier": -0.01}}}, {"hop": 3, "cell": 2, "between_sites_of": "W", "barrier_eV": {"r²SCAN": 2.77, "PBEsol": 2.74, "RPBE": 2.59}, "end_over_start_eV": {"r²SCAN": 0.91, "PBEsol": 1.02, "RPBE": 0.87}, "vacancy's_formation_energy_with_no_guest_eV": {"r²SCAN": 1.08, "PBEsol": 1.14, "RPBE": 1.03}, "log10_of_the_hop's_rate_per_s": {"100 °C": {"r²SCAN": -24.5, "PBEsol": -24.1, "RPBE": -22.0, "spread": 2.5}, "400 °C": {"r²SCAN": -7.6, "PBEsol": -7.3, "RPBE": -6.2, "spread": 1.4}}, "in_r²SCAN": {"at_the_start": {"neighbours": {"Si": {"count": 3, "shortest_Å": 2.58, "mean_Å": 2.74}, "Ta": {"count": 6, "shortest_Å": 2.75, "mean_Å": 2.92}, "W": {"count": 3, "shortest_Å": 2.52, "mean_Å": 2.7}}, "charge_e": -0.4, "volume_Å³": 17.9, "moment_μB": 0.0, "atoms_near": "W 1.79 0.54 1.69; Si -0.70 -2.47 -0.28; Si 2.60 0.28 -0.75; Ta -1.67 0.04 -2.18; W -2.03 1.86 0.14; W -0.76 0.83 2.59; Ta 0.42 2.43 -1.48; Ta 1.90 -2.18 0.25; Ta -2.55 -1.01 0.99; Si 0.29 2.69 1.09; Ta 1.18 -0.24 -2.76; Ta -0.06 -1.99 2.37"}, "at_the_top": {"neighbours": {"Si": {"count": 2, "shortest_Å": 2.43, "mean_Å": 2.65}, "Ta": {"count": 7, "shortest_Å": 2.55, "mean_Å": 2.95}, "W": {"count": 1, "shortest_Å": 2.81, "mean_Å": 2.81}}, "charge_e": -0.46, "volume_Å³": 19.9, "moment_μB": 0.0, "atoms_near": "Si -0.77 -1.20 1.96; Ta 1.35 1.67 -1.38; Ta -1.85 1.77 -0.37; W 2.10 -1.14 -1.49; Ta 1.93 -0.62 2.01; Si -1.48 -1.71 -1.77; Ta 0.22 -2.88 -0.03; Ta -2.86 -1.02 0.27; Ta -0.44 0.54 -3.03; Si 2.57 1.85 0.86"}, "moving_most_across_the_top": "the guest", "at_the_end": {"neighbours": {"Si": {"count": 3, "shortest_Å": 2.46, "mean_Å": 2.58}, "Ta": {"count": 6, "shortest_Å": 2.75, "mean_Å": 2.87}, "W": {"count": 2, "shortest_Å": 2.71, "mean_Å": 2.9}}, "charge_e": -0.49, "volume_Å³": 18.6, "moment_μB": 0.0}, "jump_Å": 3.28, "neighbours_left_behind": 8, "other_atoms_that_moved_over_1_Å": [], "band": [[0.0, 0.0], [0.2, 0.22], [0.5, 0.68], [0.9, 1.48], [1.4, 1.88], [1.8, 2.17], [2.3, 2.76], [2.8, 2.09], [3.0, 1.64], [3.2, 1.2], [3.3, 0.91]], "moved_with_spin": false, "rise_in_the_cell's_pressure_from_start_to_top_GPa": 0.36, "estimated_change_at_a_relaxed_volume_eV": {"barrier": 0.02}}}, {"hop": 4, "cell": 3, "between_sites_of": "Ta", "barrier_eV": {"r²SCAN": 1.23, "PBEsol": 1.25, "RPBE": 1.11}, "end_over_start_eV": {"r²SCAN": -0.5, "PBEsol": -0.38, "RPBE": -0.49}, "substitution_energy_eV": {"r²SCAN": 0.73, "PBEsol": 0.64, "RPBE": 0.64}, "binding_to_the_vacancy_eV": {"r²SCAN": -0.26, "PBEsol": -0.22, "RPBE": -0.23}, "activation_over_the_host's_own_atom_eV": {"r²SCAN": 0.08, "PBEsol": 0.12, "RPBE": 0.09}, "barrier_of_the_host's_own_atom_eV": {"r²SCAN": 1.41, "PBEsol": 1.34, "RPBE": 1.25}, "vacancy's_formation_energy_with_no_guest_eV": {"r²SCAN": 2.66, "PBEsol": 2.61, "RPBE": 2.42}, "log10_of_the_hop's_rate_per_s": {"100 °C": {"r²SCAN": -3.8, "PBEsol": -4.0, "RPBE": -2.2, "spread": 1.8}, "400 °C": {"r²SCAN": 3.9, "PBEsol": 3.8, "RPBE": 4.8, "spread": 1.0}}, "in_r²SCAN": {"with_no_vacancy": {"distance_from_the_site_Å": 0.1, "neighbours": {"Si": {"count": 4, "shortest_Å": 2.55, "mean_Å": 2.64}, "Ta": {"count": 5, "shortest_Å": 2.71, "mean_Å": 3.06}, "W": {"count": 5, "shortest_Å": 2.77, "mean_Å": 3.0}}, "charge_e": 0.11, "volume_Å³": 16.4, "moment_μB": 0.0}, "at_the_start": {"neighbours": {"Si": {"count": 4, "shortest_Å": 2.57, "mean_Å": 2.6}, "Ta": {"count": 4, "shortest_Å": 2.73, "mean_Å": 3.17}, "W": {"count": 5, "shortest_Å": 2.8, "mean_Å": 3.0}}, "charge_e": 0.23, "volume_Å³": 17.2, "moment_μB": 0.0, "atoms_near": "Si 0.97 -2.36 -0.31; Si -2.44 -0.80 -0.37; Si -0.29 1.90 1.76; Si 1.89 0.62 1.74; Ta -1.50 0.83 -2.13; W 0.98 -0.89 -2.47; W -1.79 -0.11 2.19; W 0.87 -1.80 2.21; W -2.54 1.83 0.35; Si -0.71 3.01 -0.86; W 1.60 2.79 0.42; Ta -1.18 -2.30 -1.99; Ta 1.24 2.03 -2.26; Ta -1.68 -2.65 1.29"}, "at_the_top": {"neighbours": {"Si": {"count": 3, "shortest_Å": 2.57, "mean_Å": 2.79}, "Ta": {"count": 2, "shortest_Å": 2.7, "mean_Å": 2.92}, "W": {"count": 6, "shortest_Å": 2.57, "mean_Å": 3.01}}, "charge_e": 0.04, "volume_Å³": 18.8, "moment_μB": 0.0, "atoms_near": "Si 0.43 0.42 2.50; W -0.52 -1.33 -2.14; Si -0.49 -2.64 0.17; Ta -0.23 1.87 -1.94; W 0.26 2.55 0.99; W 2.46 1.26 -0.27; W 1.94 -0.30 -2.26; Si -1.70 1.50 2.13; Ta -2.72 0.41 -1.52; Si -2.10 2.65 -0.32; W -0.48 -2.07 2.70; W 1.87 -2.75 -1.22"}, "moving_most_across_the_top": "the guest", "at_the_end": {"neighbours": {"Si": {"count": 3, "shortest_Å": 2.5, "mean_Å": 2.58}, "Ta": {"count": 2, "shortest_Å": 3.51, "mean_Å": 3.61}, "W": {"count": 9, "shortest_Å": 2.64, "mean_Å": 3.0}}, "charge_e": 0.24, "volume_Å³": 17.3, "moment_μB": 0.0}, "jump_Å": 2.64, "neighbours_left_behind": 7, "other_atoms_that_moved_over_1_Å": [], "band": [[0.0, 0.0], [0.1, 0.06], [0.9, 0.94], [1.5, 1.32], [2.0, 0.65], [2.5, -0.35], [2.6, -0.44]], "moved_with_spin": false, "rise_in_the_cell's_pressure_from_start_to_top_GPa": 0.59, "estimated_change_at_a_relaxed_volume_eV": {"barrier": 0.03}}}], "run_times": ["r²SCAN relaxations and elastic bands in our DFT code, for a hop into a vacancy, 2 runs (99 atoms): 34 to 38 s each on one H100.", "searches for lower electronic states, and single points in r²SCAN, PBEsol and RPBE, in our DFT code, 6 runs (99 to 100 atoms): 38 to 137 s each on one H200.", "a search for paths on the learned potential PET-MAD-S 1.6, 2 runs (99 atoms): 718 to 801 s each on 4 vCPUs (AMD EPYC).", "r²SCAN relaxations and elastic bands in our DFT code, for a hop into a vacancy, 2 runs (99 atoms): 676 to 1,136 s each on 16 vCPUs (Intel Xeon 6975P-C, Intel Xeon Platinum 8259CL).", "searches for lower electronic states, and single points in r²SCAN, PBEsol and RPBE, in our DFT code, 4 runs (99 to 100 atoms): 842 to 7,341 s each on 16 vCPUs (AMD EPYC, AMD EPYC 9755, Intel Xeon).", "r²SCAN relaxations in our DFT code, of a guest on the host's site, 2 runs (100 atoms): 131 to 174 s each on 8 vCPUs (AMD EPYC).", "r²SCAN relaxations and elastic bands in our DFT code, for a hop into a vacancy, 2 runs (99 atoms): 36 to 38 s each on one H200.", "r²SCAN relaxation of an element's crystal in our DFT code, 2 runs (1 atoms): 9 to 11 s each on 8 vCPUs (AMD EPYC).", "PBEsol relaxation of an element's crystal in our DFT code, 2 runs (1 atoms): 7 to 8 s each on 8 vCPUs (AMD EPYC).", "RPBE relaxation of an element's crystal in our DFT code, 2 runs (1 atoms): 8 to 9 s each on 8 vCPUs (AMD EPYC).", "searches for lower electronic states, and single points in r²SCAN, PBEsol and RPBE, in our DFT code (100 atoms): 45 s on one H100."]}